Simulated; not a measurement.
{"formula": "BaLaNi2P2", "space_group": "P-3m1", "property": "optical response and colour of a metal", "method": {"name": "r²SCAN", "program": "dft", "known_error": "In our tests on 21 metals, its reflectance near 633 nm missed the measured one by 4 percentage points in the median, but by 19 to 28 in copper, TiN and AuAl₂, and in an earlier test by 38 in VN."}, "notes": ["The spectrum is that of independent particles, without local fields or spin–orbit coupling. The free electrons' damping isn't calculated, but taken as 0.1 eV. The transitions between bands are smeared by 0.1 eV, and their lifetimes, which would smooth peaks and dips, are left out.", "A reflectance is a flat surface's at normal incidence, and the colour is that of its mirror reflection in daylight. They and ε are means over polarisations. The film is free-standing and has that mean ε, and the sunlight is AM1.5G. The sphere is far smaller than the wavelength, and a value for a range is a mean over photon energy.", "r²SCAN misplaces the f levels of La, so the transitions from or to them are unreliable.", "The lowest plasmon is taken as the first energy at which ε₁ rises through zero with an ε₂ under 2, or under 5 if that zero is sharp. The strongest peak of energy loss can lie far higher. Over 8 eV ε₁ often grazes zero, so the plasmon can be many eV wide, and another zero could have counted. Its energy hasn't been tested against measurement."], "structure": {"cell": {"a": 3.998, "c": 8.926}, "sites": [["Ba", "1a", 0, 0, 0], ["La", "1b", 0, 0, 0.5], ["Ni", "2d", "1/3", "2/3", 0.2689], ["P", "2d", "1/3", "2/3", 0.7309]], "relaxed_in": "r²SCAN", "starting_structure": "a guess, made by putting other elements into a known structure and scaling its cell"}, "values": {"unscreened_plasma_energy_of_free_electrons_eV": 3.5, "least_unscreened_plasma_energy_over_polarisations_eV": 1.29, "polarisation_of_plasmon_and_onset": "across c", "lowest_plasmon_eV": 12.13, "interband_onset_eV": null, "reflectance_percent": {"450 nm": 31, "550 nm": 37, "633 nm": 41, "650 nm": 44}, "permittivity_at_633_nm": {"ε1": 1.0, "ε2": 9.1}, "interband_ε2": {"0.5 eV": 30, "0.75 eV": 24, "1 eV": 13, "1.25 eV": 15, "1.5 eV": 14, "2 eV": 8.7, "3 eV": 7.6, "5 eV": 5.5}, "colour_CIELAB": {"L*": 66, "a*": 2, "b*": 6, "C*": 6}, "sunlight_absorbed_by_an_opaque_piece_percent": 53, "daylight_through_a_10_nm_film_percent": 45, "width_of_hyperbolic_range_eV": 0.0, "absorption_of_a_small_sphere_in_water_um2_per_um3": {"400 to 700 nm": 22, "700 to 1350 nm": 8.5}, "mean_interband_ε2_from_800_to_2500_nm": 18}, "ground_state": {"method": "r²SCAN", "program": "dft", "energy_above_hull_meV_per_atom": 62, "magnetic_order": "none"}, "notes_on_the_results": {"notes": ["The free electrons' plasma energy is 3.50 eV (4.2 across c and 1.3 along c). The plasmon is given for light polarised across c, where the crystal conducts best. That polarisation's ε₁ first rises through zero at 2.03 eV, but with an ε₂ of 6.0 that is too damped to count as a plasmon. The lowest zero that is sharp, or has little loss, is the plasmon at 12.13 eV.", "Up to 8 eV, the mean ε₂ of the transitions between bands has local peaks of 30 at 0.5 eV, 7.9 at 4.1 eV and 7.5 at 6.2 eV. For light polarised across c, the ε₂ of the transitions between bands is already over 1 at 0.3 eV, the lowest energy that is looked at, so no onset is given. A clear window, in which it stays under 1 just above the plasmon, is looked for only where the plasmon lies under 5 eV.", "At 633 nm, by axis, ε is −1.3 + 6.2i across c and 5.7 + 15i along c. Depending on the polarisation, it reflects 40% across c and 44% along c, a contrast of 5 points by the unrounded values.", "Between 0.5 and 5 eV, a small sphere of it in water absorbs with its most prominent peak at 3.16 eV, where its cross-section for each volume is 29 μm² per μm³ and ε is 0.99 + 5.1i for the polarisation that absorbs most. By 5 eV that cross-section has risen further, to 43. The sphere's plasmon needs ε₁ near −3.5 and a small ε₂.", "From 0.3 eV, the lowest energy that is looked at, to 2.02 eV, ε₁ is negative for one polarisation and positive for another, and that is the widest of several such stretches. But to count as hyperbolic it has to be larger in size than ε₂ in both, and no such range is 0.05 eV wide. Within that stretch it comes nearest at 0.92 eV, where ε is −19 + 20i across c and 16 + 10i along c."]}, "run_times": {"this_property": ["r²SCAN single point with independent-particle optics (6 atoms, 605 k-points, 98 bands, k·p interpolation between the k-points): 61 s on 4 vCPUs (AMD EPYC)."]}}